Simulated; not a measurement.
{"formula": "CaMgPt2Ga", "space_group": "I-4m2", "property": "Bader charges", "method": {"name": "r²SCAN, with Bader's analysis of the density", "program": "our DFT code", "known_error": "In our tests on over 100 crystals, our DFT code's and VASP's mean charges of an element differed by 0.01 e in the median, and by about 0.3 e at most, in perchlorates, where our DFT code's match a calculation with all the electrons."}, "notes": ["A Bader charge is not an oxidation state: in a salt it's usually smaller, and in an alloy it also counts how the atoms share the space.", "Our own script averages the atoms' charges, and gives any maximum of the density on a bond between two like atoms of a non-metal or metalloid to those atoms.", "Electrons between the atoms, as in an electride, count as an atom's unless the density has a maximum there.", "The values leave out spin–orbit coupling."], "structure": {"cell": {"a": 4.072, "c": 11.713}, "sites": [["Ca", "2a", 0, 0, 0], ["Mg", "2c", 0, 0.5, 0.25], ["Pt", "4e", 0, 0, 0.3876], ["Ga", "2d", 0, 0.5, 0.75]], "relaxed_in": "r²SCAN", "starting_structure": "a calculated one from the Alexandria database"}, "values": {"mean_charges_e": {"Ca": 1.46, "Mg": 1.59, "Pt": -1.67, "Ga": 0.3}, "mean_basin_volumes_Å3": {"Ca": 13.7, "Mg": 5.7, "Pt": 30.4, "Ga": 16.9}}, "ground_state": {"method": "r²SCAN", "program": "our DFT code", "energy_above_hull_meV_per_atom": 50, "magnetic_order": "none"}, "run_times": {"this_property": ["Our DFT code, r²SCAN single point with Bader charges (5 atoms, 864 k-points): 11 s on 4 vCPUs (AMD EPYC)."]}}